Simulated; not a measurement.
{"formula": "KLiThS3", "space_group": "Cmcm", "property": "orbital make-up of the electronic states", "method": {"name": "r²SCAN+rVV10, with Löwdin's projections of the states", "program": "our DFT code", "known_error": "In our tests on 61 crystals, our DFT code and VASP agreed within 0.05 eV on a centre and 1 point on a share nine times in ten, but another choice of orbitals often changes a share by 10 to 60% of itself, and typically moves a centre by 0.1 eV, or by 0.3 for an early metal's d and 0.7 for a metal's p."}, "notes": ["Our DFT code projects the states on free atoms' orbitals, made orthogonal by Löwdin's method, and our own script averages over energy, so counts and shares are approximate.", "A shell's centre is the mean energy of the middle 80% of its filled states, over all its element's atoms, and its marks are the means around their 10% and 90% points. Its count includes its share of the bonds, so a formally empty shell has one too.", "Energies are from the valence-band top, and states are counted down to −12 eV, or −17 for K 3p, Th 6d and S 3p. A shell may have gaps between its marks, so its centre is a mean and needn't be a level. Weight in a distant band can pull a mark far out, and the centre too.", "The shares of the highest filled and the lowest empty state are means over any states that are degenerate with them. Those within 0.3 eV can differ, since a flatter band nearby can outweigh that state.", "In reality the 5f states of Th are much changed by spin–orbit coupling and by correlation, which are left out, so their figures are only a rough guide.", "The rest of the states lies in shells that aren't named, such as most elements' outer s, or in no orbital, as between the atoms. Most metals' empty p shells aren't projected on, so their neighbours' counts and shares take in part of that weight.", "The d shell of Th is wide enough to take in part of the neighbours' states, so its weight in the filled states can be too high.", "The f shell of Th is empty in the free atom, so its count is mixed in from other states, and its weight in the filled states depends much on the projection.", "r²SCAN puts the empty f levels of Th too low, so their share of the lowest empty states can be too high.", "These states are calculated without spin–orbit coupling, which would split Th 5f and Th 6d.", "The remaining notes are on the crystal's structure and ground state.", "The gap in r²SCAN+rVV10 is typically 20 to 30% too narrow, by our tests."], "values": {"filled_shells": {"K 3p": {"electrons_per_atom": 6.0, "centre_eV": -12.44, "lower_mark_eV": -12.5, "upper_mark_eV": -12.3}, "Th 6d": {"electrons_per_atom": 2.3, "centre_eV": null, "lower_mark_eV": null, "upper_mark_eV": -0.9}, "Th 5f": {"electrons_per_atom": 0.7, "centre_eV": -0.72, "lower_mark_eV": -3.9, "upper_mark_eV": -0.1}, "S 3p": {"electrons_per_atom": 4.9, "centre_eV": -1.18, "lower_mark_eV": -2.4, "upper_mark_eV": -0.3}}, "shares_within_0.3_eV_of_the_valence_band_top_percent": {"S 3p": 88, "Th 5f": 8, "Th 6d": 1, "the rest": 3}, "shares_within_0.3_eV_of_the_conduction_band_bottom_percent": {"Th 6d": 73, "Th 5f": 8, "S 3p": 6, "the rest": 13}, "shares_of_the_highest_filled_state_percent": {"S 3p": 88, "Th 5f": 8, "the rest": 3}, "shares_of_the_lowest_empty_state_percent": {"Th 6d": 70, "S 3p": 9, "the rest": 21}}, "structure": {"cell": {"a": 4.178, "b": 13.432, "c": 10.776}, "sites": [["K", "4c", 0, 0.2586, 0.25], ["Li", "4c", 0, 0.5362, 0.25], ["Th", "4a", 0, 0, 0], ["S", "4c", 0, 0.9413, 0.25], ["S", "8f", 0, 0.3721, 0.5608]], "relaxed_in": "r²SCAN+rVV10", "starting_structure": "a calculated one from the Open Quantum Materials Database"}, "ground_state": {"method": "r²SCAN+rVV10", "program": "our DFT code", "energy_above_hull_meV_per_atom": 16, "magnetic_order": "none"}, "notes_on_the_results": {"notes": ["Part of Th 6d lies far down, among the s bands, which pull its lower mark down to −10.9 eV, and can pull its centre too, which comes out at −3.02 eV, so neither is given as a value.", "The highest energy at which K 3p holds most of the states is −12.32 eV, and the next band begins 0.75 eV above that."]}, "run_times": {"this_property": ["Our DFT code, r²SCAN+rVV10 single point with density of states (12 atoms, 147 k-points, 1,176-point k-mesh for the density of states): 57 s on 16 vCPUs (Intel Xeon)."]}}